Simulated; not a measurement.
{"film": "amorphous In–Ga–Zn oxide (In:Ga:Zn = 4:2:3)", "defect": "an oxygen vacancy", "method": "Plane-wave PAW DFT in VASP 6.6.1, with the potentials In_d, Ga_d_GW, Zn, O and H, at 450 eV, in a periodic amorphous cell of about 72 metal atoms, made self-consistent at the one k-point (¼, ¼, ¼). Each run begins with a rough one in PBEsol, which in a charged cell gives a BRMIX warning, as it starts from neutral atoms. Every run is a single point at a structure that r²SCAN relaxed in our DFT code, in a cell that a learned potential had quenched. A defect's structure is a minimum from a search about one site. It needn't be the lowest there, nor its charge the stable one. The cell has one defect for about 100 O, and a uniform background cancels any charge. Its O are matched to the perfect film's by the least movement, which also names any vacant site, and a distance from the defect is from the nearest of that site and its H. r²SCAN and LAK are meta-GGAs, and HSE06 is a screened hybrid. A shift is a core electron's binding energy, as XPS sees it, less its element's mean in the perfect cell. An initial-state shift has no hole, and is that of the depth of r²SCAN's 1s level, for the metals too. A shift with the hole comes from the cost in total energy of taking an electron from one atom's O 1s, In 3d, Ga 2p or Zn 2p shell and out of the cell, while the valence electrons relax, without spin, and the atoms and the other core electrons are held. That cost less the 1s level's depth is set against its mean over eight O, or two atoms of that metal, drawn at random from the perfect cell, and the difference is added to the initial-state shift. A defect's cell is aligned with the perfect one on the levels of the half of the atoms that lie furthest from the defect. The atoms described are any hydroxyl's O, the nearest metal to any H on metal and, where electrons are trapped, the nearby metal or pair of metals whose spheres gain most s electrons in r²SCAN. Beside an H, those must also match the metals that hold the electrons in our DFT code. If that leaves no O or no metal, the most changed one is added, which is that within 4 Å whose 1s level the defect moves most, up or down. In, Ga and Zn count as bonded to O within 2.65, 2.35 and 2.5 Å, and to H within 2.45, 2.2 and 2.25, and H to O within 1.3.", "film's_making": "The film is modelled by 6 cubic, periodic and stoichiometric cells of 168 atoms, with no surface and no hydrogen of their own. A learned potential cooled each from a melt, at 10 K/ps from 1,900 to 700 K, at no pressure. 2 more of this film's cells were dropped for beginning to crystallise. r²SCAN relaxed the cells to zero pressure, though a cube keeps a shear stress of about 1 GPa, and aged them: it put a vacancy (neutral, and +2) or a proton at each O, or a hydride beside each metal atom, relaxed, undid that and relaxed again, and kept any form that was over 0.04 eV lower with no O–O or metal–metal bond. A wider search can still find lower ones. A sputtered or ALD film isn't made so, and its structure may differ.", "known_errors": "An initial-state shift can have the wrong sign beside a defect: in our first 450 or so defects, r²SCAN's hole added 0.4 to 1.0 eV at a hydroxyl, and took 0.3 to 1.0 eV from a metal with trapped electrons, 0.2 ± 0.1 from a hydride's metal and 0.1 ± 0.2 from an O beside a vacancy. Beside a charged defect that was alone, with no free carriers, the shifts would be roughly 0.2 eV higher for each positive charge and lower for each negative one, which can be 100% of them, and that isn't added. The few drawn atoms leave the zero of the shifts with a hole unsure by about 0.04 eV, or 8% of a shift of 0.5 eV. In five defects' cells, a cutoff of 600 eV or four k-points moved r²SCAN's shifts by at most 0.01 eV, or 2% of their mean size. Between gases, such shifts were within about 5% of those of PySCF with all electrons, though each metal had only two or three gases. No larger cell was tried, and no second code has repeated a film.", "lab_check": "Against hydroxyls' measured O 1s shifts in eight crystalline hydroxides and oxyhydroxides, r²SCAN's were 14% (0.16 eV) off on average, mostly too small, which passes our bar of 25%. LAK's and HSE06's were 12% off. In amorphous InGaZnO₄, ZnGa₂O₄ and ZnAl₂O₄, seven separations of O 1s from a metal's line, less the same in that metal's own oxide, were 92% (0.23 eV) off in r²SCAN, which misses that bar, though the sources themselves scatter by 0.1 to 0.3 eV. The shifts of metal–metal bonds in GaSe and InSe had the right sign and were 33% too small, but are too few for a test. No shift at a vacancy or a hydride was checked.", "series": "XPS shifts: oxygen vacancies in amorphous In–Ga–Zn oxide (In:Ga:Zn = 4:2:3)", "cell": {"name": "cell 4, site 80", "atoms_with_no_defect": "In32 Ga16 Zn24 O96", "side_Å": 12.96, "film's_density_g/cm³": 6.04}, "charge": "0", "metals_about_the_vacant_site_in_the_perfect_film": "In3Zn", "atoms_within_4_Å_of_the_defect_or_described_below,_by_their_numbers_in_this_cell,_xyz_in_Å": "the vacant site: 0.00 0.00 0.00; In 28: -1.44 -0.91 -0.52; Zn 64: 0.30 -0.15 1.79; In 7: 1.58 -1.83 -0.78; O 128: 2.44 -0.88 0.93; O 138: 1.63 2.34 0.00; O 149: -1.57 0.86 2.27; O 75: -1.53 1.60 -2.00; O 114: -0.28 -2.91 -0.62; In 12: -0.24 2.90 -0.94; O 150: -3.20 0.24 -0.20; O 116: 1.70 -0.57 -2.70; O 127: -2.34 -1.80 1.47; O 112: 0.87 1.19 3.17; O 163: 0.53 -1.75 3.00; Zn 60: -3.16 -0.02 1.75; O 100: -0.45 3.46 1.12; In 30: 1.53 2.83 2.03; Zn 68: -2.09 2.74 1.80; Zn 69: 1.28 1.14 -3.50; O 113: -2.41 -2.15 -2.26", "about_this_form": ["In r²SCAN this form's highest filled level lies 0.3 to 0.7 eV under the conduction edge. "], "atoms": [{"line": "O 1s of atom 116", "is": "the most changed O within 4 Å", "neighbours_(and_how_many_O_each_metal_has)": "Zn at 1.94 Å (4 O), Ga at 2.06 Å (5 O), Zn at 2.12 Å (5 O), In at 2.30 Å (5 O)", "from_the_defect_Å": 3.25, "in_the_perfect_film": "Zn at 1.91 Å (4 O), Zn at 2.05 Å (5 O), In at 2.13 Å (6 O)", "moved_from_there_Å": 0.71, "initial-state_shift_in_r²SCAN_eV": 0.05, "of_which_the_change_from_the_perfect_film_eV": 0.64, "shift_with_the_hole_eV": {"r²SCAN": -0.29, "LAK": -0.3, "HSE06": -0.35}}, {"line": "In 3d of atom 28", "is": "a metal with a share of the trapped electrons", "neighbours": "O at 2.13, 2.31, 2.35 and 2.35 Å; nearest metal Zn at 2.99 Å", "from_the_defect_Å": 1.78, "in_the_perfect_film": "O at 2.07, 2.12, 2.18, 2.19 and 2.29 Å; nearest metal Zn at 3.01 Å", "moved_from_there_Å": 0.34, "s_electrons_gained_in_r²SCAN": 0.15, "initial-state_shift_in_r²SCAN_eV": 0.54, "of_which_the_change_from_the_perfect_film_eV": 0.2, "shift_with_the_hole_eV": {"r²SCAN": -0.21, "LAK": -0.19, "HSE06": -0.28}}], "other_atoms_within_4_Å": {"columns": "the atom (and its neighbours), its distance from the defect in Å, its initial-state shift in r²SCAN, and the change in that from the perfect film, in eV", "rows": ["Zn 64 (4 O) 1.82 0.89 0.51", "In 7 (5 O, was 6 O) 2.54 0.38 0.58", "O 128 (In2GaZn, was In2Ga) 2.76 0.46 0.32", "O 138 (In2Ga) 2.85 0.14 0.16", "O 149 (InZn3) 2.89 0.49 0.17", "O 75 (In2Zn) 2.98 0.00 0.13", "O 114 (In4) 2.99 0.19 0.07", "In 12 (5 O) 3.06 0.25 0.06", "O 150 (In3Zn) 3.21 -0.44 -0.08", "O 127 (InGaZn2) 3.30 0.28 -0.10", "O 112 (In2Zn2) 3.49 0.25 -0.13", "O 163 (In2Zn2) 3.52 0.14 -0.08", "Zn 60 (4 O) 3.62 0.13 0.03", "O 100 (In2Zn2) 3.67 0.11 -0.04", "In 30 (5 O) 3.81 0.28 0.04", "Zn 68 (4 O) 3.89 0.33 -0.03", "Zn 69 (4 O) 3.90 0.20 0.08", "O 113 (In4) 3.94 0.47 -0.12"]}, "initial-state_shifts_in_r²SCAN_of_the_cell's_95_O": {"mean_change_from_the_perfect_film_of_the_12_within_4_Å_eV": 0.08, "greatest_eV": {"here": 0.77, "at_the_same_sites_in_the_perfect_film": 0.89}, "number_over_+0.8_eV": {"here": 0, "at_the_same_sites_in_the_perfect_film": 2}}, "mean_seconds_for_one_hole_on_16_vCPUs,_with_the_last_two_starting_from_r²SCAN's_orbitals": {"the start in PBEsol": 258, "r²SCAN": 442, "LAK": 647, "HSE06": 2800}, "run_times": ["r²SCAN ground state, with core levels and field gradients, in VASP, 2 runs (167 to 168 atoms): 431 to 508 s each on 16 vCPUs (AMD EPYC, Intel Xeon).", "single points with a core hole in r²SCAN, then LAK, then HSE06, in VASP, 2 runs (167 atoms): 3,932 to 4,365 s each on 16 vCPUs (AMD EPYC).", "LAK ground state, with core levels and field gradients, in VASP (167 atoms): 1,026 s on 16 vCPUs (AMD EPYC).", "HSE06 ground state, with core levels and field gradients, in VASP (167 atoms): 3,205 s on 16 vCPUs (Intel Xeon)."]}